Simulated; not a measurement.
{"formula": "CaMg2OsH8", "space_group": "P-3m1", "property": "orbital make-up of the electronic states", "method": {"name": "r²SCAN, with Löwdin's projections of the states", "program": "our DFT code", "known_error": "In our tests on 61 crystals, our DFT code and VASP agreed within 0.05 eV on a centre and 1 point on a share nine times in ten, but another choice of orbitals often changes a share by 10 to 60% of itself, and typically moves a centre by 0.1 eV, or by 0.3 for an early metal's d and 0.7 for a metal's p."}, "notes": ["Our DFT code projects the states on free atoms' orbitals, made orthogonal by Löwdin's method, and our own script averages over energy, so counts and shares are approximate.", "A shell's centre is the mean energy of the middle 80% of its filled states, over all its element's atoms, and its marks are the means around their 10% and 90% points. Its count includes its share of the bonds, so a formally empty shell has one too.", "Energies are from the valence-band top, and states are counted down to −12 eV. A shell may have gaps between its marks, so its centre is a mean and needn't be a level. Weight in a distant band can pull a mark far out, and the centre too.", "The shares of the highest filled and the lowest empty state are means over any states that are degenerate with them. Those within 0.3 eV can differ, since a flatter band nearby can outweigh that state.", "The rest of the states lies in shells that aren't named, such as most elements' outer s, or in no orbital, as between the atoms. Most metals' empty p shells aren't projected on, so their neighbours' counts and shares take in part of that weight.", "The empty d shell of Ca is projected on for the shares, and not for the counts.", "The d shell of Ca is wide enough to take in part of the neighbours' states, so its weight in the filled states can be too high.", "These states are calculated without spin–orbit coupling, which would split Os 5d.", "The remaining notes are on the crystal's structure and ground state.", "The gap in r²SCAN is typically 20 to 30% too narrow, by our tests."], "values": {"filled_shells": {"Os 5d": {"electrons_per_atom": 7.7, "centre_eV": -1.76, "lower_mark_eV": -5.1, "upper_mark_eV": -0.5}, "H 1s": {"electrons_per_atom": 1.4, "centre_eV": -3.13, "lower_mark_eV": -6.3, "upper_mark_eV": -0.9}}, "shares_within_0.3_eV_of_the_valence_band_top_percent": {"H 1s": 77, "Os 5d": 12, "Ca 3d": 5, "the rest": 7}, "shares_within_0.3_eV_of_the_conduction_band_bottom_percent": {"Ca 3d": 38, "Os 5d": 32, "H 1s": 14, "the rest": 16}, "shares_of_the_highest_filled_state_percent": {"H 1s": 90, "the rest": 10}, "shares_of_the_lowest_empty_state_percent": {"Ca 3d": 37, "Os 5d": 36, "H 1s": 14, "the rest": 13}}, "structure": {"cell": {"a": 4.605, "c": 6.298}, "sites": [["Ca", "1a", 0, 0, 0], ["Mg", "2d", "1/3", "2/3", 0.3631], ["Os", "1b", 0, 0, 0.5], ["H", "2d", "1/3", "2/3", 0.0635], ["H", "6i", 0.1683, 0.8317, 0.6632]], "relaxed_in": "r²SCAN", "starting_structure": "a calculated one, made by putting other elements into a structure from the Materials Project or the Crystallography Open Database and relaxing it with the learned potential PET-OMat"}, "ground_state": {"method": "r²SCAN", "program": "our DFT code", "energy_above_hull_meV_per_atom": 14, "magnetic_order": "none"}, "run_times": {"this_property": ["Our DFT code, r²SCAN single point with density of states, 2 runs (12 atoms, 196 k-points, 1,764-point k-mesh for the density of states): 11 s each on 16 vCPUs (Intel Xeon).", "Of these, the runs added for the analysis of the shells (methods run: r²SCAN) used 2.9 vCPU-minutes.", "Of these, the runs added for the analysis of the band edges (methods run: r²SCAN) used 2.9 vCPU-minutes.", "A calculation may also rest on runs that weren't added for it."]}}